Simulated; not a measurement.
{"material": "amorphous SiO₂/largely crystalline HfO₂ with an oxide layer of 50% Ga and 50% Sn, at 3.6×10¹⁴ cations/cm²", "family": "thinner and thicker dipole layers between amorphous silica and largely crystalline hafnia", "design": {"dopant": "Sn", "codopant": "Ga", "share": 50, "cations": 4}, "added_cations_1e14_per_cm2": {"Ga": 1.81, "Sn": 1.81}, "method": "Learned potentials made this structure. NEP89 quenched the two films, and PET-MAD relaxed them, and then, with every mass set to 25 u, melted the middle of the stack at 5000 K, held it at 3200 K for 4.5 ps, cooled it to 1400 K in 9 ps and then to 100 K, and relaxed it. r²SCAN at 500 eV (PAW, Γ point, dipole correction) then relaxed it for up to 12 steps, towards 0.12 eV/Å. Atoms tagged 0 stayed where the potentials put them, and those tagged 2 moved as one body. The undoped stacks' and crystalline oxides' values were calculated beforehand in the DFT code, with the same PAW files. A threshold shift is the vacuum step of a blank, which is the same stack with a layer of HfO₂, less this stack's. The blank's layer has as many cations as this one. What HSE06 adds to the blank is taken from a blank with eight. No cell was tested for whether bonds still join the silica to the hafnia.", "check_against_measurements": "At this dose the method failed its check. With La, Al and Y, mean shifts from the blank were 0.165 V off, where predicting no shift gives 0.166, though the three came out in the measured order. From the stack with no layer, which wasn't the check's zero, they were 0.05 V off. The measured values were interpolated or scaled from other doses, and the other elements and quantities are unchecked at this one. No measured shift was compared for Ga. No measured shift was compared for Sn.", "limits": "There is no silicon channel, gate metal or fixed charge, and the layer was put at the interface by hand. The potentials have no explicit long-range electrostatics. PET-MAD's energies favour large dipoles more than r²SCAN's do, so it probably exaggerates differences between layers. The slab's free faces can set its gap. The melt's height is fixed by an assumed volume for each oxide, which the added thickness mostly repeats.", "note": "This is one small glass. Its step scatters from glass to glass by 0.6 to 1.2 V, depending on the layer, so only the mean of many is a prediction. A state's shares are as the DFT code divides it among the atoms, and another division would give other shares.", "zero_of_the_shifts": "The blank only adds HfO₂ to HfO₂, which should shift nothing, yet its vacuum step lies 0.21 ± 0.05 V from that of the stack with no layer, for an unknown cause. So the zero of these shifts is unsure by about that much, and those from the blank were mostly more negative than the measured ones.", "threshold_shift_of_all_cells_V": {"mean": 0.028, "standard_error": 0.079, "cells": 119, "mean_from_the_stack_with_no_layer": 0.277}, "r2SCAN": {"vacuum_step_hafnia_less_silica_eV": -3.052, "slab_gap_eV": 0.822, "highest_filled_state_shares": {"O": 0.94, "Si": 0.06, "Hf": 0.0, "Sn": 0.0, "Ga": 0.0}, "lowest_empty_state_shares": {"O": 0.54, "Si": 0.02, "Hf": 0.16, "Sn": 0.28, "Ga": 0.01}, "threshold_shift_V": 1.933, "largest_force_left_eV_per_angstrom": 0.06, "dopants": {"Ga": {"effective_coordination_number": 4.34, "oxygen_bond_angstrom": 1.892, "share_of_its_oxygens_on_Si": 0.33, "share_of_its_oxygens_on_Hf": 0.78}, "Sn": {"effective_coordination_number": 5.2, "oxygen_bond_angstrom": 2.062, "share_of_its_oxygens_on_Si": 0.45, "share_of_its_oxygens_on_Hf": 0.73}}, "Si_O_Si_bridges": 44, "oxygens_on_one_Si": 8, "O_O_bonds": 0}, "HSE06_on_that_structure": {"vacuum_step_hafnia_less_silica_eV": -3.182, "slab_gap_eV": 1.885}, "structure_from_the_learned_potentials": {"cell_angstrom": [10.5, 10.5, 27.0], "elements": "O O O O Si O O Si O O O Si O O Si O O Si O O O O O O O O O O Si O Si O Si O O Si O Si O O O O Si O Si O O Si O O Si Si Si O O Si O O O O O Si Si O Si Si O Si Si Si O O O O O O O O O O O Hf Hf O Hf Hf O O O O O O O O O O O O O Hf O Hf O Hf O O O Hf O O O O Hf O O O O O Hf O Hf O Hf Hf Hf Hf Hf Hf Hf Hf O O O Hf Hf O O Hf O O O Hf O Hf Sn O O O O Ga O O Sn O Ga", "tags": "10111101010011110011001101001001100010001001010101010111000000010100100111211111222121211122212122222212121112221111221211211111212212222222111211111111111", "positions_angstrom": [[1.268, 1.978, 9.751], [8.316, 8.392, 5.266], [6.192, 6.025, 13.15], [1.653, 1.847, 12.396], [1.691, 2.853, 11.063], [8.788, 4.552, 12.663], [6.318, 6.711, 5.088], [4.51, 3.562, 10.155], [1.421, 1.264, 5.341], [6.613, 0.497, 10.127], [6.534, 1.057, 5.766], [5.37, 5.598, 5.779], [4.165, 9.937, 10.057], [4.362, 4.847, 9.176], [7.594, 8.622, 14.772], [0.639, 4.023, 11.471], [9.181, 1.003, 5.408], [1.27, 0.757, 8.638], [8.474, 7.165, 14.751], [9.544, 2.06, 12.064], [0.269, 9.429, 5.542], [5.67, 9.144, 5.574], [6.681, 8.56, 16.146], [3.562, 7.39, 9.176], [2.613, 5.385, 7.382], [6.528, 8.581, 13.538], [7.86, 4.992, 7.944], [8.038, 2.604, 7.124], [6.341, 7.485, 12.354], [3.978, 0.631, 5.542], [2.709, 4.539, 5.998], [9.166, 6.292, 9.694], [3.868, 8.41, 10.451], [3.137, 3.019, 6.295], [5.168, 0.045, 7.84], [8.206, 8.943, 8.166], [1.133, 9.87, 9.481], [0.126, 0.5, 5.925], [1.202, 4.577, 5.406], [2.591, 0.856, 7.712], [3.106, 3.533, 11.0], [9.595, 8.329, 7.588], [6.825, 8.054, 5.849], [7.815, 7.317, 11.7], [2.78, 1.459, 6.21], [4.632, 2.117, 9.432], [8.992, 4.563, 5.604], [8.93, 7.592, 10.57], [10.44, 6.802, 5.614], [0.274, 0.869, 14.279], [10.389, 5.257, 6.087], [1.001, 9.124, 10.919], [3.793, 6.082, 8.223], [10.436, 7.924, 11.047], [9.139, 3.784, 9.962], [0.179, 1.079, 12.672], [3.939, 5.173, 5.11], [8.042, 10.459, 7.601], [7.034, 8.044, 7.478], [0.086, 0.824, 7.537], [4.993, 6.322, 7.18], [9.786, 8.22, 5.972], [7.77, 4.099, 6.594], [8.307, 8.832, 9.747], [9.235, 4.966, 8.813], [5.23, 0.55, 9.397], [6.305, 4.276, 5.936], [5.329, 0.082, 6.217], [9.537, 3.646, 11.553], [7.97, 1.132, 6.489], [10.423, 5.112, 7.721], [2.46, 8.509, 11.328], [3.441, 5.262, 16.357], [1.175, 1.524, 16.622], [5.747, 7.07, 21.858], [3.361, 6.895, 13.925], [4.083, 3.581, 18.241], [9.178, 3.605, 18.292], [3.416, 0.082, 18.313], [1.03, 7.17, 14.823], [8.51, 1.819, 20.096], [1.79, 8.816, 21.485], [4.376, 0.067, 20.385], [2.964, 10.457, 14.127], [9.623, 3.569, 20.385], [2.328, 5.413, 18.063], [5.788, 5.313, 19.902], [0.902, 5.226, 16.449], [6.81, 7.177, 18.233], [6.091, 5.68, 16.383], [8.189, 7.065, 21.911], [2.937, 0.066, 21.909], [3.26, 5.317, 20.097], [3.833, 4.071, 14.084], [0.496, 7.068, 21.857], [1.27, 3.46, 14.794], [5.747, 3.566, 21.86], [0.539, 8.815, 19.9], [2.937, 3.566, 21.912], [1.789, 5.316, 21.484], [8.188, 0.066, 21.909], [7.042, 8.815, 21.486], [3.854, 8.375, 16.248], [1.79, 1.814, 21.485], [1.493, 3.53, 18.117], [0.538, 5.317, 19.898], [9.299, 0.17, 18.252], [10.14, 6.874, 16.344], [3.955, 7.045, 18.311], [3.26, 1.818, 20.096], [8.512, 8.816, 20.096], [8.509, 5.318, 20.094], [7.652, 5.31, 17.897], [6.674, 3.393, 17.379], [1.422, 9.411, 16.311], [9.274, 6.545, 18.175], [8.188, 3.568, 21.912], [5.788, 1.808, 19.903], [2.311, 5.386, 14.71], [0.537, 1.808, 19.901], [5.036, 3.877, 16.167], [6.738, 0.21, 17.822], [7.04, 1.815, 21.487], [2.636, 8.744, 17.849], [2.601, 8.574, 14.671], [0.038, 3.353, 16.656], [10.054, 0.016, 16.138], [7.853, 1.818, 17.956], [4.374, 3.568, 20.389], [2.82, 1.968, 17.889], [2.937, 7.066, 21.91], [5.788, 8.814, 19.902], [9.366, 8.687, 16.837], [9.626, 0.067, 20.383], [7.04, 5.316, 21.487], [3.26, 8.816, 20.095], [0.497, 3.568, 21.854], [4.375, 7.068, 20.386], [5.747, 0.068, 21.858], [0.496, 0.067, 21.857], [9.058, 1.88, 16.318], [7.704, 9.01, 17.981], [8.876, 4.987, 16.03], [9.626, 7.067, 20.383], [7.814, 5.244, 14.269], [0.347, 10.159, 11.98], [5.086, 7.779, 11.376], [1.369, 7.17, 17.829], [3.728, 2.194, 16.063], [5.274, 4.332, 12.997], [6.397, 3.794, 14.48], [8.588, 9.885, 14.796], [2.246, 1.699, 14.666], [5.602, 3.832, 11.323], [5.344, 7.307, 16.91]]}, "structure_after_r2SCAN": {"cell_angstrom": [10.5, 10.5, 27.0], "elements": "O O O O Si O O Si O O O Si O O Si O O Si O O O O O O O O O O Si O Si O Si O O Si O Si O O O O Si O Si O O Si O O Si Si Si O O Si O O O O O Si Si O Si Si O Si Si Si O O O O O O O O O O O Hf Hf O Hf Hf O O O O O O O O O O O O O Hf O Hf O Hf O O O Hf O O O O Hf O O O O O Hf O Hf O Hf Hf Hf Hf Hf Hf Hf Hf O O O Hf Hf O O Hf O O O Hf O Hf Sn O O O O Ga O O Sn O Ga", "tags": "10111101010011110011001101001001100010001001010101010111000000010100100111211111222121211122212122222212121112221111221211211111212212222222111211111111111", "positions_angstrom": [[1.246, 2.01, 9.696], [8.316, 8.392, 5.266], [6.141, 6.062, 12.986], [1.662, 1.828, 12.253], [1.732, 2.884, 10.966], [8.889, 4.622, 12.602], [6.318, 6.711, 5.088], [4.555, 3.53, 10.05], [1.421, 1.264, 5.341], [6.542, 0.384, 10.214], [6.534, 1.057, 5.766], [5.37, 5.598, 5.779], [4.038, 9.977, 9.987], [4.373, 4.866, 9.163], [7.596, 8.704, 14.511], [0.692, 4.05, 11.414], [9.181, 1.003, 5.408], [1.27, 0.757, 8.638], [8.466, 7.246, 14.517], [9.543, 2.107, 11.989], [0.269, 9.429, 5.542], [5.67, 9.144, 5.574], [6.686, 8.644, 15.886], [3.476, 7.393, 9.146], [2.613, 5.385, 7.382], [6.48, 8.651, 13.334], [7.86, 4.992, 7.944], [8.038, 2.604, 7.124], [6.319, 7.522, 12.183], [3.978, 0.631, 5.542], [2.709, 4.539, 5.998], [9.185, 6.278, 9.699], [3.823, 8.45, 10.37], [3.137, 3.019, 6.295], [5.168, 0.045, 7.84], [8.206, 8.943, 8.166], [1.145, 9.855, 9.453], [0.126, 0.5, 5.925], [1.202, 4.577, 5.406], [2.591, 0.856, 7.712], [3.17, 3.518, 10.956], [9.595, 8.329, 7.588], [6.825, 8.054, 5.849], [7.828, 7.297, 11.647], [2.78, 1.459, 6.21], [4.636, 2.106, 9.332], [8.992, 4.563, 5.604], [8.96, 7.589, 10.54], [10.44, 6.802, 5.614], [0.326, 0.902, 14.111], [10.389, 5.257, 6.087], [0.991, 9.109, 10.873], [3.793, 6.082, 8.223], [10.469, 7.882, 11.041], [9.165, 3.769, 9.924], [0.164, 1.096, 12.519], [3.939, 5.173, 5.11], [8.042, 10.459, 7.601], [7.034, 8.044, 7.478], [0.086, 0.824, 7.537], [4.993, 6.322, 7.18], [9.786, 8.22, 5.972], [7.77, 4.099, 6.594], [8.364, 8.842, 9.744], [9.235, 4.966, 8.813], [5.246, 0.524, 9.405], [6.305, 4.276, 5.936], [5.329, 0.082, 6.217], [9.582, 3.682, 11.49], [7.97, 1.132, 6.489], [10.423, 5.112, 7.721], [2.455, 8.538, 11.361], [3.447, 5.31, 16.047], [1.204, 1.542, 16.394], [5.751, 7.123, 21.533], [3.379, 6.859, 13.596], [4.096, 3.643, 17.934], [9.2, 3.655, 17.993], [3.455, 0.119, 17.99], [1.049, 7.194, 14.515], [8.514, 1.872, 19.771], [1.794, 8.869, 21.16], [4.38, 0.12, 20.06], [3.025, 10.483, 13.844], [9.627, 3.622, 20.06], [2.338, 5.462, 17.744], [5.792, 5.366, 19.577], [0.9, 5.274, 16.153], [6.829, 7.216, 17.924], [6.122, 5.736, 16.044], [8.193, 7.118, 21.586], [2.941, 0.119, 21.584], [3.265, 5.37, 19.772], [3.858, 4.06, 13.869], [0.5, 7.122, 21.532], [1.319, 3.457, 14.563], [5.751, 3.619, 21.535], [0.543, 8.868, 19.575], [2.941, 3.619, 21.588], [1.793, 5.369, 21.16], [8.192, 0.119, 21.584], [7.046, 8.868, 21.161], [3.87, 8.37, 15.857], [1.794, 1.867, 21.16], [1.522, 3.583, 17.814], [0.542, 5.37, 19.574], [9.316, 0.23, 17.955], [10.152, 6.933, 16.037], [4.003, 7.108, 17.98], [3.264, 1.871, 19.771], [8.516, 8.869, 19.771], [8.513, 5.37, 19.77], [7.675, 5.364, 17.6], [6.69, 3.466, 17.108], [1.455, 9.435, 15.955], [9.303, 6.61, 17.883], [8.192, 3.621, 21.587], [5.792, 1.861, 19.578], [2.305, 5.402, 14.399], [0.541, 1.861, 19.576], [5.024, 3.924, 15.875], [6.772, 0.265, 17.545], [7.044, 1.868, 21.162], [2.684, 8.792, 17.455], [2.615, 8.572, 14.255], [0.079, 3.383, 16.354], [10.083, 0.052, 15.879], [7.872, 1.886, 17.633], [4.379, 3.621, 20.064], [2.838, 2.006, 17.597], [2.941, 7.119, 21.585], [5.792, 8.867, 19.577], [9.399, 8.736, 16.573], [9.63, 0.12, 20.058], [7.044, 5.369, 21.162], [3.264, 8.87, 19.77], [0.501, 3.621, 21.53], [4.379, 7.121, 20.061], [5.752, 0.121, 21.533], [0.5, 0.12, 21.532], [9.087, 1.934, 16.024], [7.722, 9.056, 17.685], [8.878, 5.067, 15.77], [9.63, 7.12, 20.058], [7.765, 5.328, 14.069], [0.289, 10.155, 11.885], [5.077, 7.789, 11.209], [1.412, 7.229, 17.519], [3.765, 2.208, 15.79], [5.301, 4.317, 12.789], [6.43, 3.808, 14.256], [8.605, 9.951, 14.542], [2.308, 1.707, 14.39], [5.704, 3.796, 11.162], [5.371, 7.356, 16.575]]}, "run_times": ["melt and quench of 2 cells with the learned potential PET-MAD, 64 runs (155 atoms): 1,915 to 4,981 s each on 4 vCPUs (AMD EPYC, Intel Xeon).", "r²SCAN relaxation, 128 runs (155 atoms): 108 to 999 s each on 16 vCPUs (AMD EPYC, Intel Xeon).", "HSE06 single point, 4 runs (155 atoms): 549 to 798 s each on 16 vCPUs (AMD EPYC, Intel Xeon)."]}